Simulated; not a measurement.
{"step": "cyclo[C(CH2CH3)(SiH)CHCHCHCH]* → (EtCp)* + SiH*", "abbreviations": {"EtCp": "ethylcyclopentadienyl, C7H9"}, "face": "NiSi(010)", "about": "Part of a network of reactions for the thermal atomic layer deposition of NiSi on itself. The slab was cut from the crystal at rev-vdW-DF2's lattice (a = 5.156, b = 3.364, c = 5.600 Å), and is 6.7 Å thick, with its lowest 40% of atoms held and Ni and Si outermost. In rev-vdW-DF2 its surface energy is 16% above that of the lowest face that was tried, (111), at chemical potentials midway between those of the film's equilibria with its two neighbouring solids. In rev-vdW-DF2's tests of this slab with Cl, CO and an adatom, a finer k-mesh than the energies' moved an energy of adsorption by up to 0.01 eV (0.9%), a wider cell (where the site was the same) by 0.05 eV (3.9%), and more held layers by 0.03 eV (2.3%), where the percentages are of those energies' mean size. Large adsorbates in the wide cell also shift the top atoms sideways, by up to 0.5 Å, which those tests don't cover. ", "method": "Plane-wave PAW DFT in our DFT code. rev-vdW-DF2 made the structures and vibrations, from starts that learned potentials proposed, and r²SCAN+rVV10, optB88-vdW and RPBE are single points on those structures. optB88-vdW is close kin to rev-vdW-DF2, so their agreement shows little, and RPBE has no dispersion, so it binds large fragments too weakly. A star marks what is adsorbed. Each fragment is alone in its cell on a clean face, where a film that grows is crowded and rough. Energies are electronic, with no zero-point energy unless they say so. The slab is Ni40Si40, with its lowest 32 atoms held, in a cell of 1.16 nm² by 25 Å, with a dipole correction. Its k-mesh is 2×2 shifted for structures and 3×3 shifted for energies, which are extrapolated from a Gaussian smearing of 0.2 eV. Each energy had a search for lower electronic states. rev-vdW-DF2's also tested for a magnet, and the other methods have spin only where it found one. Wavenumbers are with the slab held still, so by the reduced mass the stretch of a bond to one of its atoms is too low, by up to about half where that atom is much the lighter. Reactants and products are each at their lowest found, and apart, from runs that aren't among those timed here. Atoms count as bonded within 1.22 times the sum of their covalent radii plus 0.1 Å, and hollows of different stacking aren't told apart.", "search": "The learned potential PET-MAD began 18 scans and 40 guesses with the bonds half made, and refined the lowest, which it also tried at 24 other places. Another learned potential climbed from 32 copies of the lowest tops. DFT tried 4 of the lowest paths, and a lower one may exist. Moves between sites and conformers are taken to be faster than the step. One calculator jumped between all these structures, which is the likely cause of any warning on its trajectory's energy.", "known_errors": ["Against 15 barriers of small molecules on Ru, Rh, Ir and NiAl, derived from measurements (three are those of functionals that match molecular beams, one of them RPBE), the mean absolute error was 0.41 eV (46% of the mean size) in rev-vdW-DF2, 0.50 (55%) in r²SCAN+rVV10, 0.35 (39%) in optB88-vdW and 0.16 (18%) in RPBE. On average rev-vdW-DF2 put the 7 from the gas 0.56 eV (77%) too low, the 5 splittings on the surface 0.29 eV (31%) too low and the 3 recombinations 0.28 eV (22%) too high. In rev-vdW-DF2, 29 differences between them of over 0.2 eV (0.87 on average) were 58% off, and 86% had the right sign. So rev-vdW-DF2 missed our pass mark (0.2 eV and 25%, with differences under 50% off and 85% right in sign). RPBE met it. Trends between faces are barely tested. No measured case had a halogen, a precursor or a large ligand, or was on Mo or a silicide.", "A random 162 steps were searched again on PET-MAD alone, about three times as hard and from another seed. In rev-vdW-DF2 its top was over 0.1 eV lower (about 14% of a typical barrier) in 24, and that much higher in 11. Only 10 of the lower ones were converged saddles that lead to the products, and those were at most 0.5 eV lower.", "As a test of the program alone, VASP made r²SCAN+rVV10 single points on the same structures for 1099 steps of smaller fragments without spin. Its barriers differed from our DFT code's by a mean 0.004 eV (0.6% of their mean size), and by at most 0.03."], "outcome": "The top is a saddle that was converged on DFT's forces, with a negative curvature along its mode. DFT relaxations from its two sides gave the structures before and after it. Those could stop at 0.05 eV/Å, so either may be a shelf and no true minimum.", "top_above_the_reactants_eV": {"rev-vdW-DF2": 0.72, "r²SCAN+rVV10": 0.85, "optB88-vdW": 0.74, "RPBE": 0.75, "range": "0.13 eV, 17% of their mean size (0.13 eV without RPBE)"}, "reaction_energy_eV": {"rev-vdW-DF2": -0.41, "r²SCAN+rVV10": -0.43, "optB88-vdW": -0.37, "RPBE": -0.41, "range": "0.06 eV, 15% of their mean size (0.06 eV without RPBE)", "signs": "agree"}, "rates": {"about": "By transition-state theory, at kT/h over the highest in free energy of the top and the two sides, with no tunnelling, diffusion or count of equivalent paths. Where two fragments meet, a constant is per site, and is to be multiplied by both coverages. The adsorbate's atoms vibrate harmonically on a rigid slab, with imaginary modes and those under 50 cm⁻¹ raised to that, which understates the entropy of what is loosely bound.", "°C": [200, 300, 400], "forward": {"rev-vdW-DF2_zero_point_change_to_the_top_eV": -0.07, "rev-vdW-DF2_prefactor_over_the_top_at_300_°C_per_s": "9.4e+12", "log10_rate_constant_per_s": {"rev-vdW-DF2": [5.9, 7.2, 8.1], "r²SCAN+rVV10": [4.6, 6.1, 7.2], "optB88-vdW": [5.7, 7.0, 7.9], "RPBE": [5.7, 7.0, 7.9], "range": [1.3, 1.1, 0.9], "range_without_RPBE": [1.3, 1.1, 0.9]}}, "backward": {"rev-vdW-DF2_zero_point_change_to_the_top_eV": -0.03, "rev-vdW-DF2_prefactor_over_the_top_at_300_°C_per_s": "8.9e+12", "log10_rate_constant_per_s": {"rev-vdW-DF2": [1.2, 3.2, 4.7], "r²SCAN+rVV10": [-0.4, 2.0, 3.6], "optB88-vdW": [1.3, 3.4, 4.8], "RPBE": [0.9, 3.0, 4.5], "range": [1.7, 1.4, 1.2], "range_without_RPBE": [1.7, 1.4, 1.2]}}}, "in_rev-vdW-DF2": {"apart": {"cyclo[C(CH2CH3)(SiH)CHCHCHCH]*": "Si to 1 Ni and 2 Si; C to 1 Ni (×2); C to 1 Si (×2)", "(EtCp)*": "C to 1 Si (×3); C to 1 Ni (×2)", "SiH*": "Si to 2 Ni and 2 Si"}, "along_the_path": {"before": {"eV_against_the_top_on_the_structures_mesh": -0.46, "parting_C8–Si9_Å": 2.02, "bonded": "Si to 1 Ni and 1 Si; C to 1 Si (×2); C to 1 Ni (×2)"}, "top": {"eV_against_the_top_on_the_structures_mesh": 0.0, "parting_C8–Si9_Å": 2.74, "bonded": "Si to 1 Ni and 2 Si; C to 1 Si (×2); C to 1 Ni (×2)"}, "after": {"eV_against_the_top_on_the_structures_mesh": -0.22, "parting_C8–Si9_Å": 3.54, "bonded": "Si to 1 Ni and 2 Si; C to 1 Si (×2); C to 2 Ni; C to 1 Ni"}}, "at_the_top": {"bonds_to_the_slab_Å": {"Si9–Si(s)": [2.31, 2.5], "Si9–Ni(s)": [2.33], "C11–Si(s)": [1.95], "C13–Si(s)": [1.95], "C15–Ni(s)": [2.13], "C17–Ni(s)": [2.17]}, "own_bonds_Å": {"C1–C5": 1.53, "C5–C8": 1.51, "Si9–H10": 1.51, "C8–C11": 1.49, "C11–C13": 1.55, "C13–C15": 1.52, "C8–C17": 1.45, "C15–C17": 1.44}, "bader_charge_e": -1.11, "bader_charges_e": {"C1": 0.03, "C5": 0.06, "C8": -0.08, "Si9": 0.76, "C11": -0.55, "C13": -0.57, "C15": -0.15, "C17": -0.12}, "work_function_eV": {"clean": 5.01, "with_it": 4.12}, "d_band_centre_of_the_bonded_atoms_when_clean_eV": -1.77, "largest_move_of_a_slab_atom_Å": 0.31, "wavenumbers_cm-1": "161i 76 102 145 162 173 223 230 259 301 315 326 387 455 482 559 603 626 638 714 745 782 828 863 887 941 966 1005 1020 1029 1041 1045 1095 1161 1180 1215 1235 1268 1315 1326 1368 1407 1436 1446 2036 2845 2889 2937 2953 2960 2998 3001 3016 3068", "structure_Å": "C1 0.00 0.00 4.08; H2 0.20 -0.28 5.12; H3 0.50 0.96 3.89; H4 0.47 -0.75 3.42; C5 -1.50 0.09 3.84; H6 -2.00 -0.86 4.11; H7 -1.92 0.84 4.54; C8 -1.95 0.52 2.46; Si9 -0.97 -1.82 1.42; H10 -1.27 -2.48 2.74; C11 -1.32 1.69 1.79; H12 -0.45 2.08 2.34; C13 -2.45 2.75 1.65; H14 -2.42 3.45 2.51; C15 -3.73 1.91 1.75; H16 -4.63 2.38 2.15; C17 -3.38 0.58 2.19; H18 -4.07 -0.07 2.72; Si(s) -0.62 -3.88 0.05; Si(s) -2.73 -1.23 0.03; Ni(s) 0.87 -2.10 0.02; Si(s) -0.57 1.37 0.01; Si(s) -2.68 3.80 0.03; Ni(s) -4.20 0.54 0.19"}}, "run_times": ["a search for a fragment's poses with the learned potential PET-MAD (98 atoms): 678 s on 16 vCPUs (AMD EPYC).", "a search for a step's saddles with the learned potential PET-MAD (98 atoms): 481 s on 16 vCPUs (AMD EPYC).", "rev-vdW-DF2 search for a saddle and its ends in our DFT code, with the learned potential PET-MAD choosing the steps, 2 runs (98 atoms): 315 to 960 s each on 16 vCPUs (AMD EPYC).", "rev-vdW-DF2 relaxation of a slab in our DFT code (80 atoms): 40 s on 16 vCPUs (Intel Xeon).", "rev-vdW-DF2 single point on a slab in our DFT code, with a search for lower electronic states, 3 runs (80 to 98 atoms): 38 to 551 s each on 16 vCPUs (Intel Xeon).", "r²SCAN+rVV10 single point on a slab in our DFT code, with a search for lower electronic states, 2 runs (80 to 98 atoms): 229 to 477 s each on 16 vCPUs (AMD EPYC, Intel Xeon).", "optB88-vdW single point on a slab in our DFT code, with a search for lower electronic states, 2 runs (80 to 98 atoms): 35 to 55 s each on 16 vCPUs (AMD EPYC).", "RPBE single point on a slab in our DFT code, with a search for lower electronic states, 2 runs (80 to 98 atoms): 28 to 43 s each on 16 vCPUs (AMD EPYC).", "searches for saddles and their ends with a learned potential, and not DFT (98 atoms): 31 s on one shared H100.", "rev-vdW-DF2 force constants of an adsorbate by finite differences in our DFT code, 3 runs (98 atoms): 847 to 1,552 s each on 16 vCPUs (Intel Xeon)."]}